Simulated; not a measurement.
{"formula": "Cr2Pd4Au3", "space_group": "C2/m", "property": "relaxed structure and formation energy", "method": {"name": "r²SCAN", "program": "dft", "known_error": "On magnetic metals in our tests, it missed measured formation enthalpies by 0.08 eV per atom and volumes by 2% on average. Its competing phases and elements may have used any of our builds. Put on one zero, their energies agreed within 0.13 meV per atom in nine of ten, but about one magnetic run in fifty ended in another state."}, "notes": ["A learned potential took the relaxation's first steps, and DFT finished it. No distortion of lower symmetry was looked for, except any that an order of spins or orbitals brings, so the crystal may be unstable against one.", "The values with spin–orbit coupling rest on a further run, with no atom moved and the spins started along c. All the others leave it out.", "The hull is built from a list of measured and predicted phases of these elements, in the same method. Most of those were relaxed by a learned potential and then loosely by DFT, which in a few left the potential's cell as it was.", "In our tests the cohesive energies of 22 transition metals missed by 0.4 eV per atom on average, and a compound carries its elements' errors in proportion.", "The states at the Fermi level are averaged over about 0.1 eV.", "A label such as Pd1 counts that element's sites, in the structure's order.", "The formation energy is relative to antiferromagnetic bcc Cr, fcc Pd (ferromagnetic in r²SCAN, unlike the real metal; the moments lower that metal by about 10 meV per Pd atom) and fcc Au.", "Our list of phases has no other structure of this formula, so none was compared.", "r²SCAN puts the magnetic metals Cr, Fe and Co too low in energy beside many of their compounds, so one that has been made can seem unstable, most of all where that element is among its competing phases. In our tests, the formation energies of CoSb, Co₂P, Zr₂Co, HfCo₂, FeGe, FeSi and Cr₃Si lay about 0.1 to 0.2 eV per atom above measured ones, but those of Pt's alloys with Cr or Fe (CrPt₃, FePt, FePt₃ and Fe₃Pt) lay about as far below.", "A non-collinear magnetic order, of which none was calculated, may be lower.", "r²SCAN can give a metal moments that are too large, or that the real one lacks, and can choose the wrong order."], "structure": {"cell": {"a": 8.855, "b": 3.981, "c": 8.43, "beta": 107.72}, "sites": [["Cr", "4i", 0.3327, 0, 0.7813], ["Pd", "4i", -0.0005, 0, 0.6708], ["Pd", "4i", 0.3325, 0, 0.1101], ["Au", "2a", 0, 0, 0], ["Au", "4i", 0.3331, 0, 0.4423]], "relaxed_in": "r²SCAN", "before_relaxation": {"source": "a calculated one from the Alexandria database", "space_group": "C2/m", "cell": {"a": 8.888, "b": 4.039, "c": 8.469, "beta": 107.61}, "sites": [["Cr", "4i", 0.3333, 0, 0.7832], ["Pd", "4i", 0.0011, 0, 0.6715], ["Pd", "4i", 0.3329, 0, 0.11], ["Au", "2a", 0, 0, 0], ["Au", "4i", 0.3332, 0, 0.4434]]}}, "values": {"formation_energy_eV_per_atom": -0.172, "energy_above_hull_meV_per_atom": 2, "cohesive_energy_eV_per_atom": 3.91, "band_gap_eV": 0.0, "states_at_fermi_level_per_eV_per_atom": 0.53, "unenhanced_sommerfeld_coefficient_mJ_per_K2_per_mol_of_atoms": 1.24, "density_g_per_cm3": 13.15, "volume_Å3_per_atom": 15.73, "magnetic_order": "antiferromagnetic", "kind_of_order_is_decided_in_this_method": true, "net_moment_μB_per_formula_unit": 0.0, "formation_energy_with_spin_orbit_eV_per_atom": -0.179, "band_gap_with_spin_orbit_eV": 0.0, "states_at_fermi_level_with_spin_orbit_per_eV_per_atom": 0.54, "dimensions_of_bonding": 3, "is_polar": false, "nearest_neighbours_Å": {"Cr–Pd": 2.77, "Pd–Au": 2.77}, "neighbours": {"Cr": "7 Pd at 2.77 to 2.82 Å and 5 Au (2 at 2.81, 2 at 2.83 and 1 at 2.86 Å) [cuboctahedron]", "Pd1": "6 Au at 2.77 to 2.85 Å, 3 Cr (2 at 2.80 and 1 at 2.81 Å) and 3 Pd (2 at 2.81 and 1 at 2.88 Å) [cuboctahedron]", "Pd2": "4 Cr (1 at 2.77, 2 at 2.78 and 1 at 2.82 Å), 4 Au at 2.80 Å and 4 Pd at 2.81 Å [cuboctahedron]", "Au1": "8 Pd (2 at 2.77 and 6 at 2.80 Å) and 4 Cr at 2.81 Å [cuboctahedron]", "Au2": "6 Pd at 2.80 to 2.85 Å, 3 Au at 2.82 Å and 3 Cr (2 at 2.83 and 1 at 2.86 Å) [cuboctahedron]"}, "shortest_distances_of_other_pairs_Å": {"Cr–Cr": 3.96}, "lowest_mixture_of_other_formulas": [{"formula": "CrPd2Au", "space_group": "P4/mmm", "share_of_atoms": 0.806, "formation_energy_eV_per_atom": -0.19, "structure_is_from": "Alexandria"}, {"formula": "Pd3Au8", "space_group": "C2/m", "share_of_atoms": 0.153, "formation_energy_eV_per_atom": -0.099, "structure_is_from": "Alexandria"}, {"formula": "CrAu", "space_group": "P4/mmm", "share_of_atoms": 0.042, "formation_energy_eV_per_atom": -0.147, "structure_is_by_analogy": true}], "energy_above_that_mixture_meV_per_atom": 2}, "run_times": {"relaxation_and_ground_state": ["The learned potential PET-OMat, first guess at the structure, which DFT may not use (9 atoms): 10 s on 4 vCPUs (AMD EPYC).", "r²SCAN single point (9 atoms, 72 k-points, spin-polarised): 14 s on 4 vCPUs (AMD EPYC).", "r²SCAN single point, 24 runs (spin-polarised): from 7 s (9 atoms, 240 k-points, light settings) to 1.9 min (36 atoms, 160 k-points) on 16 vCPUs (AMD EPYC), summing to 9.5 min.", "r²SCAN relaxation, 4 runs (spin-polarised): from 26 s (9 atoms, 288 k-points, 6 steps) to 2.6 min (36 atoms, 160 k-points, 4 steps) on 16 vCPUs (AMD EPYC), summing to 5.5 min.", "r²SCAN single point with band energies (36 atoms, 160 k-points, bands at 152 k-points, spin-polarised): 3.9 min on 16 vCPUs (AMD EPYC).", "r²SCAN single point with density of states (36 atoms, 36 k-points, 288-point k-mesh for the density of states, spin-polarised): 1.8 min on 16 vCPUs (AMD EPYC).", "r²SCAN+SOC single point with density of states (36 atoms, 36 k-points, 288-point k-mesh for the density of states): 7.6 min on 16 vCPUs (AMD EPYC).", "Together these used 7.6 vCPU-hours."]}}